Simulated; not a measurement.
{"material": "amorphous Si oxynitride with 23% N", "nominal_atomic_percent": {"N": 14.77, "O": 49.44, "Si": 35.79}, "how_its_cells_were_made": "The learned potential PET-MAD-S 1.6 cooled 6 melts of about 97 atoms (starting temperature 3800 to 4300 K) at 83 to 95 K/ps, with its pressure corrected to DFT's, to 45% of their starting temperature, and then to 300 K in a few ps. VASP, in r²SCAN+rVV10 without spin, then relaxed each glass's atoms and volume at 0 K. Springs kept the hot anions from pairing. So fast a quench leaves more disorder than a real glass has, and the composition may really crystallise or unmix.", "cell": "Number 4 of 6. One cell's values scatter about the glass's.", "atoms_in_the_cell": {"N": 14, "O": 47, "Si": 34}, "structure": {"method": "A learned potential's quench, last relaxed in r²SCAN+rVV10 by our DFT code.", "cubic_cell_side_angstrom": 10.976, "positions_angstrom": {"N": [[3.5, 3.97, 7.65], [3.48, 1.12, 3.47], [3.85, 1.47, 8.97], [1.16, 7.52, 10.54], [6.52, 3.57, 7.79], [4.71, 2.06, 6.03], [10.85, 3.24, 0.54], [5.81, 1.77, 3.24], [1.9, 2.11, 7.15], [5.5, 7.65, 5.29], [7.6, 6.19, 6.77], [10.27, 6.89, 6.66], [5.46, 6.11, 7.99], [0.65, 4.45, 7.33]], "O": [[7.27, 7.53, 0.7], [7.15, 8.94, 9.43], [3.8, 1.86, 0.69], [4.06, 3.67, 2.35], [1.39, 7.29, 7.77], [3.06, 6.08, 9.27], [1.0, 8.27, 5.07], [6.78, 9.26, 6.84], [5.04, 10.5, 5.15], [10.04, 0.79, 1.25], [9.41, 7.89, 10.26], [2.75, 9.42, 0.7], [1.4, 7.76, 2.34], [8.69, 2.89, 3.38], [2.04, 3.29, 9.7], [10.31, 5.99, 0.9], [10.4, 1.09, 6.84], [7.1, 2.84, 5.28], [9.17, 4.94, 5.04], [4.28, 5.9, 3.56], [4.9, 10.55, 10.53], [5.49, 4.85, 5.65], [4.92, 4.25, 9.9], [6.53, 4.34, 3.07], [7.44, 4.78, 9.64], [7.19, 9.58, 4.25], [1.56, 10.11, 3.17], [3.31, 8.34, 4.04], [9.48, 9.62, 2.94], [5.45, 8.0, 2.56], [5.4, 5.73, 1.23], [10.68, 4.57, 3.04], [6.25, 0.24, 8.39], [3.18, 8.79, 9.19], [8.79, 10.44, 8.04], [6.29, 2.03, 10.21], [8.77, 7.54, 4.57], [9.44, 9.95, 5.51], [0.2, 9.54, 7.3], [1.28, 0.76, 5.01], [4.8, 7.96, 0.01], [0.04, 9.45, 0.87], [10.86, 2.9, 5.08], [1.13, 1.67, 2.46], [8.4, 9.9, 0.58], [10.47, 5.86, 9.23], [1.47, 1.12, 10.88]], "Si": [[10.63, 4.51, 1.45], [4.29, 2.07, 2.27], [0.64, 1.83, 6.05], [8.74, 9.15, 4.29], [5.88, 6.32, 6.32], [0.37, 1.73, 0.99], [5.74, 7.3, 1.12], [9.94, 10.54, 6.92], [3.59, 2.24, 7.35], [0.45, 8.13, 6.57], [1.78, 8.61, 3.68], [8.04, 8.57, 10.72], [9.85, 3.76, 4.19], [5.32, 0.84, 9.57], [1.37, 8.58, 0.91], [7.06, 2.91, 3.66], [1.83, 3.61, 8.07], [4.23, 5.11, 8.67], [2.26, 7.45, 9.23], [1.84, 0.7, 3.51], [8.94, 6.39, 5.72], [4.61, 7.44, 3.83], [10.56, 6.82, 10.5], [7.26, 9.98, 8.19], [3.94, 9.25, 10.58], [2.77, 1.97, 10.32], [6.32, 3.5, 9.51], [9.73, 10.21, 1.45], [4.82, 1.06, 4.57], [6.09, 9.29, 5.4], [7.02, 5.27, 8.11], [5.89, 3.35, 6.23], [0.1, 5.87, 7.75], [5.08, 4.89, 2.57]]}}, "density": {"method": "The volume that VASP's r²SCAN+rVV10 gave after the learned potential's quench.", "known_error": "It was 4% from the measured density (root mean square) in 45 oxide glasses and dense films.", "g_per_cm3": 2.39}, "thermal_conductivity": {"method": "Calculated by the harmonic theory of Allen and Feldman, in r²SCAN+rVV10 without spin, by our plane-wave PAW DFT code. That relaxed the cell's atoms again at its volume, to 0.003 eV/Å, and found its force constants by perturbation theory, at 500 eV and Γ. They were interpolated to 4×4×4 wavevectors, with the long-ranged forces of the Born charges. A mode's diffusivity sums its couplings to the others by the heat flux, and we gave that sum's delta function a Gaussian's standard deviation of 1.7 meV, which is four spacings of the lower half of the modes. The modes have Bose–Einstein statistics, and the structure is frozen at every temperature. Anharmonicity, the long free paths of sound waves, any electrons' heat and a film's interfaces are left out.", "known_error": "It usually reads low, and it failed its check on films. For about 55 bulk oxide glasses at room temperature, it gave a median 0.8 of the measured value, and 0.65 to 1.1 for eight in ten. About a quarter of those were measured as diffusivities, which we multiplied by our own heat capacities. For 19 oxide and nitride films the median was 0.8 too, but that range was 0.5 to 1.6, and it predicted the changes between one laboratory's films no better than assuming none. In–Zn and In–Ga–Zn oxides read 0.45 to 0.75, and no oxide of Hf or Zr could be checked. Other temperatures are nearly unchecked, and the cold values can be much lower still, as Si₃N₄'s was at 100 K.", "at_300_k_w_per_m_k": 0.973, "along_x_y_and_z_at_300_k_w_per_m_k": [0.907, 1.01, 1.01], "by_temperature_w_per_m_k": {"100 K": 0.436, "150 K": 0.635, "200 K": 0.781, "250 K": 0.89, "300 K": 0.973, "400 K": 1.09, "500 K": 1.16, "600 K": 1.21}}, "dielectric_response": {"method": "Perturbation theory in r²SCAN+rVV10 by our DFT code, on a shifted 2×2×2 mesh, with the ions' part from the harmonic modes at Γ. One soft mode can dominate that part in a cell.", "known_error": "These weren't themselves checked against measurements. In 356 oxide cells both constants were a median 2% above those of a method in VASP, whose static constant erred by about 25% against measured oxides. That one was 1.6 to 1.8 times too high for five of nine films with much La or Zr, and only 0.4 to 0.6 of the four highest measured constants, those of Nb₂O₅, SrTa₂O₆, LaLuO₃ and a bismuth borate.", "electronic_dielectric_constant": 2.49, "static_dielectric_constant": 4.51, "mean_born_charges_e": {"N": -1.96, "O": -1.7, "Si": 3.16}}, "run_times": ["r²SCAN+rVV10 relaxation, perturbation theory with a field and Allen–Feldman sums in our DFT code (95 atoms): 324 s on 16 vCPUs (AMD EPYC)."]}